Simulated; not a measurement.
{"material": "Cu on F-terminated diamond(001)", "family": "contacts to diamond", "design": {"semiconductor": "diamond", "face": "(001)", "contact": "Cu", "termination": "F"}, "name": "Cu on F-terminated diamond(001)", "semiconductor": "diamond", "semiconductor_face": "(001)", "contact": "Cu", "contact_structure": "fcc", "contact_space_group": "Fm-3m", "spin": "none, so any magnetic order is left out", "terminating_element": "F", "segregated_element": null, "method": "Periodic cells of alternating semiconductor and contact, each with two interfaces and its own orientation of the contact, which takes the strain. The learned potential PET-MAD chose each cell's endings and arrangement. Our DFT code then relaxed all but the semiconductor's middle in r²SCAN (PAW, 480 eV). A barrier joins r²SCAN's Fermi level to the bulk's HSE06 band edges through the electrostatic potential in that middle, with spin–orbit coupling in the valence edge. It and the interface energy are means of the cell's two interfaces. The interface energy is against the bulk semiconductor and the strained contact, whose strain energy is the learned potential's, at the chemical potentials given, which are in the middle of any range that is left free, and against the pure element for any added atoms. That with no reservoir has each cell at the potentials that favour it least, of those that the two crystals allow. A relaxation has settled once its forces are under 0.12 eV/Å and the next step promises under 0.03 eV, or once they are under 0.35 eV/Å and two steps have gained under 0.03 eV.", "check_against_measurements": {"summary": "This method failed its comparison with measurements on such contacts. Against published hole barriers of 38 contacts on bare or terminated diamond, it was 0.62 eV off (root mean square), and 0.31 eV too high on average. The difference between two contacts or terminations was 0.66 eV off, which ties with the 0.67 eV of predicting none. Compounds and interface energies are unchecked. That comparison came before terminated faces were made to keep their order, and a rerun of most of those cases was no better. The calculated gap is 5.30 eV, against a measured 5.47 (as quoted by Baumann and Nemanich, Journal of Applied Physics 83, 2072, 1998). So these values are this method's, and aren't known to be a real contact's.", "properties": {}}, "notes": ["with one cell, the barrier is that of the arrangement found, and another search could give a different one", "the interface energy includes the added atoms' binding, against their own gas or crystal, so it can be negative", "every interface is clean and at 0 K; the search lets the outer 3 to 4 Å of each crystal mix, which for a reactive metal can take up most or all of the contact, as that may be only 11 Å thick", "the search is short and can miss the lowest arrangement, and the barriers have no image lowering or band bending", "the k-mesh is shifted to leave out the zone's centre, so states at a band's very edge aren't sampled; a negative barrier means that the Fermi level lies in the band, and its size is rough", "VASP supplied the band edges' small steps from the k-mesh to the true extrema, and the spin–orbit shift", "each face has one terminating atom for each of its outer atoms, and the search favoured arrangements that keep that layer on it under the contact"], "electron_barrier_eV": 1.41, "hole_barrier_eV": 3.89, "hse06_band_gap_eV": 5.3, "interface_energy_J_per_m2": -2.54, "interface_energy_with_no_reservoir_J_per_m2": -2.54, "values_are": "means over the cells", "cells_without_a_result": 0, "barrier_standard_error_eV": 0.23, "barrier_standard_error_is": "from the 0.23 eV by which such a contact's cells usually scatter", "chemical_potentials_against_the_elements_eV": {"C": 0.0, "Cu": 0.0}, "cells": [{"contact_face": "(100)", "contact_strains_percent": [-0.4, -0.4], "area_angstrom2": 25.4, "formula": "C88Cu32F8", "electron_barrier_eV": 1.41, "hole_barrier_eV": 3.89, "interface_energy_J_per_m2": -2.54, "k_mesh": [6, 6, 1], "largest_force_eV_per_angstrom": 0.264, "relaxation_settled": true, "thickest_mixed_layer_angstrom": 0.0, "contact_atoms": 32, "contact_atoms_over_3.6_angstrom_from_the_semiconductors": 32, "structure_from_the_learned_potential": {"lattice_angstrom": [[5.035, 0.0, 0.0], [0.0, 5.035, 0.0], [-1.255, -0.014, 38.711]], "species": ["Cu", "Cu", "Cu", "Cu", "Cu", "Cu", "Cu", "Cu", "F", "F", "F", "F", "C", "C", "C", "C", "C", "C", "C", "C", "C", "C", "C", "C", "C", "C", "C", "C", "C", "C", "C", "C", "C", "C", "C", "C", "C", "C", "C", "C", "C", "C", "C", "C", "C", "C", "C", "C", "C", "C", "C", "C", "C", "C", "C", "C", "C", "C", "C", "C", "C", "C", "C", "C", "C", "C", "C", "C", "C", "C", "C", "C", "C", "C", "C", "C", "C", "C", "C", "C", "C", "C", "C", "C", "C", "C", "C", "C", "C", "C", "C", "C", "C", "C", "C", "C", "C", "C", "C", "C", "F", "F", "F", "F", "Cu", "Cu", "Cu", "Cu", "Cu", "Cu", "Cu", "Cu", "Cu", "Cu", "Cu", "Cu", "Cu", "Cu", "Cu", "Cu", "Cu", "Cu", "Cu", "Cu", "Cu", "Cu", "Cu", "Cu"], "cartesian_positions_angstrom": [[5.027, 5.036, -14.409], [5.027, 2.518, -14.409], [2.509, 2.518, -14.406], [2.509, 5.036, -14.406], [3.772, 1.26, -12.666], [3.772, 3.778, -12.667], [1.251, 1.26, -12.666], [1.251, 3.778, -12.667], [1.272, 3.776, -10.101], [3.759, 1.261, -10.098], [1.279, 1.257, -10.093], [3.767, 3.781, -10.106], [4.233, 1.26, -8.813], [0.808, 3.774, -8.814], [4.232, 3.78, -8.814], [0.806, 1.258, -8.811], [3.859, 0.002, -8.016], [3.86, 2.519, -8.021], [1.174, -0.002, -8.02], [1.176, 2.517, -8.02], [2.516, -0.002, -7.212], [2.519, 2.514, -7.214], [5.035, 5.035, -7.03], [5.034, 2.516, -7.032], [2.519, 3.772, -6.284], [2.516, 1.257, -6.281], [5.033, 1.258, -6.172], [5.036, 3.776, -6.173], [1.273, 1.258, -5.338], [1.276, 3.775, -5.342], [3.761, 3.774, -5.34], [3.759, 1.258, -5.337], [1.272, 2.519, -4.449], [1.271, -0.003, -4.451], [3.763, 2.517, -4.448], [3.764, 5.033, -4.45], [2.518, 2.518, -3.561], [2.518, 0.0, -3.561], [0.0, 2.518, -3.561], [0.0, 0.0, -3.561], [2.518, 3.777, -2.67], [2.518, 1.259, -2.67], [0.0, 3.777, -2.67], [0.0, 1.259, -2.67], [3.777, 1.259, -1.78], [3.777, 3.777, -1.78], [1.259, 1.259, -1.78], [1.259, 3.777, -1.78], [3.777, 2.518, -0.89], [3.777, 5.036, -0.89], [1.259, 2.518, -0.89], [1.259, 5.036, -0.89], [0.0, 0.0, 0.0], [0.0, 2.518, 0.0], [2.518, 0.0, 0.0], [2.518, 2.518, 0.0], [0.0, 1.259, 0.89], [0.0, 3.777, 0.89], [2.518, 1.259, 0.89], [2.518, 3.777, 0.89], [1.259, 3.777, 1.78], [1.259, 1.259, 1.78], [3.777, 3.777, 1.78], [3.777, 1.259, 1.78], [1.259, 0.0, 2.67], [1.259, 2.518, 2.67], [3.777, 0.0, 2.67], [3.777, 2.518, 2.67], [2.518, 2.518, 3.561], [2.518, 0.0, 3.561], [5.036, 2.518, 3.561], [5.036, 0.0, 3.561], [5.036, 1.259, 4.444], [-0.001, 3.776, 4.445], [2.517, 1.26, 4.454], [2.518, 3.776, 4.451], [3.788, 3.776, 5.337], [1.244, 1.258, 5.34], [3.79, 1.258, 5.336], [1.246, 3.778, 5.335], [3.791, 5.036, 6.225], [1.24, 2.52, 6.224], [3.791, 2.516, 6.225], [1.242, 5.034, 6.227], [2.517, 5.036, 7.061], [2.515, 2.517, 7.058], [-0.002, 5.039, 7.169], [-0.001, 2.517, 7.168], [2.512, 3.776, 7.917], [2.515, 1.26, 7.917], [0.0, 1.261, 8.1], [5.036, 3.776, 8.094], [3.693, 1.261, 8.91], [3.692, 3.778, 8.904], [1.334, 3.777, 8.911], [1.342, 1.258, 8.909], [3.324, 0.001, 9.699], [3.325, 2.52, 9.699], [1.716, 2.516, 9.698], [1.714, -0.0, 9.702], [3.805, -0.0, 10.984], [3.808, 2.519, 10.982], [1.242, 5.038, 10.99], [1.244, 2.512, 10.986], [3.769, 2.506, 13.546], [3.769, 5.023, 13.546], [1.255, 5.023, 13.546], [1.254, 2.505, 13.546], [5.029, 3.764, 15.286], [5.029, 1.246, 15.286], [2.511, 1.246, 15.288], [2.511, 3.764, 15.288], [1.252, 5.024, 17.099], [1.252, 2.506, 17.099], [3.771, 5.024, 17.099], [3.771, 2.506, 17.099], [5.03, 3.764, 18.901], [5.03, 1.246, 18.901], [2.512, 3.764, 18.9], [2.512, 1.246, 18.9], [3.772, 2.505, 20.693], [3.772, 5.022, 20.693], [1.254, 2.505, 20.693], [1.254, 5.022, 20.693], [2.513, 1.246, 22.494], [2.513, 3.763, 22.494], [5.032, 1.246, 22.494], [5.032, 3.763, 22.494]]}, "structure_relaxed_in_r2scan": {"lattice_angstrom": [[5.035, 0.0, 0.0], [0.0, 5.035, 0.0], [-1.254, -0.017, 39.86]], "species": ["Cu", "Cu", "Cu", "Cu", "Cu", "Cu", "Cu", "Cu", "F", "F", "F", "F", "C", "C", "C", "C", "C", "C", "C", "C", "C", "C", "C", "C", "C", "C", "C", "C", "C", "C", "C", "C", "C", "C", "C", "C", "C", "C", "C", "C", "C", "C", "C", "C", "C", "C", "C", "C", "C", "C", "C", "C", "C", "C", "C", "C", "C", "C", "C", "C", "C", "C", "C", "C", "C", "C", "C", "C", "C", "C", "C", "C", "C", "C", "C", "C", "C", "C", "C", "C", "C", "C", "C", "C", "C", "C", "C", "C", "C", "C", "C", "C", "C", "C", "C", "C", "C", "C", "C", "C", "F", "F", "F", "F", "Cu", "Cu", "Cu", "Cu", "Cu", "Cu", "Cu", "Cu", "Cu", "Cu", "Cu", "Cu", "Cu", "Cu", "Cu", "Cu", "Cu", "Cu", "Cu", "Cu", "Cu", "Cu", "Cu", "Cu"], "cartesian_positions_angstrom": [[5.025, 5.037, -15.115], [5.025, 2.52, -15.115], [2.508, 2.52, -15.114], [2.508, 5.037, -15.114], [3.766, 1.261, -13.374], [3.766, 3.778, -13.373], [1.249, 1.261, -13.374], [1.249, 3.778, -13.373], [1.262, 3.776, -10.094], [3.768, 1.266, -10.086], [1.27, 1.273, -10.096], [3.771, 3.781, -10.096], [4.228, 1.263, -8.824], [0.811, 3.784, -8.827], [4.226, 3.783, -8.83], [0.814, 1.267, -8.83], [3.854, 0.003, -8.018], [3.856, 2.525, -8.02], [1.179, 0.008, -8.019], [1.182, 2.525, -8.02], [2.516, 0.001, -7.209], [2.52, 2.517, -7.209], [5.034, 5.039, -7.033], [5.036, 2.521, -7.035], [2.519, 3.776, -6.285], [2.518, 1.259, -6.283], [5.035, 1.262, -6.18], [5.034, 3.78, -6.18], [1.272, 1.259, -5.339], [1.272, 3.777, -5.341], [3.763, 3.776, -5.339], [3.763, 1.258, -5.338], [1.272, 2.519, -4.452], [1.272, 0.0, -4.451], [3.763, 2.517, -4.451], [3.763, 5.034, -4.45], [2.518, 2.518, -3.561], [2.518, 0.0, -3.561], [0.0, 2.518, -3.561], [0.0, 0.0, -3.561], [2.518, 3.777, -2.67], [2.518, 1.259, -2.67], [0.0, 3.777, -2.67], [0.0, 1.259, -2.67], [3.777, 1.259, -1.78], [3.777, 3.777, -1.78], [1.259, 1.259, -1.78], [1.259, 3.777, -1.78], [3.777, 2.518, -0.89], [3.777, 5.036, -0.89], [1.259, 2.518, -0.89], [1.259, 5.036, -0.89], [0.0, 0.0, 0.0], [0.0, 2.518, 0.0], [2.518, 0.0, 0.0], [2.518, 2.518, 0.0], [0.0, 1.259, 0.89], [0.0, 3.777, 0.89], [2.518, 1.259, 0.89], [2.518, 3.777, 0.89], [1.259, 3.777, 1.78], [1.259, 1.259, 1.78], [3.777, 3.777, 1.78], [3.777, 1.259, 1.78], [1.259, 0.0, 2.67], [1.259, 2.518, 2.67], [3.777, 0.0, 2.67], [3.777, 2.518, 2.67], [2.518, 2.518, 3.561], [2.518, 0.0, 3.561], [5.036, 2.518, 3.561], [5.036, 0.0, 3.561], [5.036, 1.259, 4.44], [0.0, 3.777, 4.44], [2.517, 1.259, 4.454], [2.517, 3.777, 4.455], [3.793, 3.778, 5.336], [1.242, 1.258, 5.336], [3.792, 1.257, 5.336], [1.243, 3.778, 5.338], [3.792, 5.035, 6.227], [1.242, 2.518, 6.225], [3.793, 2.517, 6.222], [1.242, 5.036, 6.227], [2.517, 5.035, 7.065], [2.518, 2.516, 7.061], [-0.0, 5.034, 7.174], [-0.001, 2.518, 7.17], [2.519, 3.774, 7.917], [2.516, 1.259, 7.919], [-0.001, 1.26, 8.094], [5.036, 3.774, 8.096], [3.698, 1.254, 8.902], [3.699, 3.775, 8.904], [1.338, 3.778, 8.9], [1.335, 1.256, 8.903], [3.328, -0.003, 9.713], [3.329, 2.515, 9.709], [1.71, 2.516, 9.706], [1.709, -0.001, 9.712], [3.782, -0.007, 10.984], [3.782, 2.521, 10.978], [1.254, 5.037, 10.982], [1.257, 2.512, 10.977], [3.771, 2.502, 14.035], [3.771, 5.02, 14.035], [1.253, 5.02, 14.035], [1.253, 2.502, 14.035], [5.03, 3.761, 15.768], [5.03, 1.244, 15.768], [2.512, 1.244, 15.768], [2.512, 3.761, 15.768], [1.253, 5.02, 17.564], [1.253, 2.502, 17.563], [3.771, 5.02, 17.564], [3.771, 2.502, 17.563], [5.03, 3.761, 19.362], [5.03, 1.244, 19.362], [2.512, 3.761, 19.361], [2.512, 1.244, 19.361], [3.771, 2.503, 21.142], [3.771, 5.02, 21.142], [1.253, 2.503, 21.142], [1.253, 5.02, 21.142], [2.512, 1.244, 22.944], [2.512, 3.762, 22.944], [5.03, 1.244, 22.944], [5.03, 3.762, 22.944]]}}], "run_times": ["structure search with the learned potential PET-MAD (128 atoms): 784 s on 16 vCPUs (Intel Xeon).", "r²SCAN relaxation in our DFT code (128 atoms): 574 s on 16 vCPUs (Intel Xeon).", "r²SCAN single point in our DFT code (128 atoms): 663 s on 16 vCPUs (Intel Xeon)."]}